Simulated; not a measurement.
{"material": "amorphous B₇₄H₁₉C₇ at 2.103 g/cm³", "family": "covalent amorphous films", "design": {"base": "B", "second": "H", "second_percent": 19, "third": "C", "third_percent": 7, "fourth": null, "fourth_percent": 0, "packing": 92}, "nominal_atomic_percent": {"B": 74.0, "C": 7.0, "H": 19.0}, "method": "One cell of this glass, which learned potentials quenched from the melt and DFT then relaxed. One cell's values scatter about the glass's. Springs hindered gas molecules from forming while it was hot, and where there is Si they also hinder any O from bonding to C or H. The density is an input. So fast a quench leaves far more dangling bonds than a real film has, and the composition may really crystallise or unmix. VASP then calculated the cells in r²SCAN+rVV10 at one k-point, without spin. A cell counts as relaxed if no force is over 0.15 eV/Å. A learned potential proposes how the ions follow a strain or a field, and directions in which it slides are pinned. That can leave one cell's modulus a fifth too high. The moduli are Voigt's averages, an upper bound. Neighbours are counted within 0.4 Å of the sum of their covalent radii but not across four-membered rings, and their means are over the atoms other than hydrogen. The mean bond length averages each kind of bond's median, and leaves out bonds to hydrogen. The formation energy is from the elements' crystals and molecules, whose runs had their own cutoff and k-meshes, with no correction. The electrons' responses are plain r²SCAN's. The spectrum is of independent electrons on a finer mesh, with the empty bands raised by HSE06's shift. The index is at 633 nm, from ε∞ in a finite field, with that spectrum's dispersion. A defect's absorption can pull a cell's index below √ε∞.", "check_against_measurements": {"summary": "Against measurements on deposited films, at their measured densities, this method's mean error, and its root-mean-square error in a change, were: Young's modulus 15% high and 31% (9 cases, and 4 with no value); index 31% high and 76% (10 cases, and 7 with no value); dielectric constant κ 4% low and 23% (13 cases, and 1 with no value). Over amorphous materials of all sorts, they were 1% high and 2% for 50 bond lengths, and 1% high and 13% for 53 coordination numbers. The index did no better than predicting no change. No formation energy or thermal conductivity was compared.", "properties": {"Young's modulus": {"bar": "missed, with an error in a change of 31%, against a bar of 22% and 143% for predicting no change", "least_change_taken_as_resolved": "37%"}, "dielectric constant κ": {"bar": "missed, with an error in a change of 23%, against a bar of 15% and 40% for predicting no change", "least_change_taken_as_resolved": "27%"}, "mean bond length": {"bar": "missed, with an error in a change of 2.7% among films, against a bar of 2% and 22% for predicting no change", "least_change_taken_as_resolved": "4%"}, "mean coordination number": {"bar": "missed, with an error in a change of 13% (15% among films), against a bar of 10% and 69% for predicting no change", "least_change_taken_as_resolved": "17%"}}, "failed": {"refractive index": "an error in a change of 76%, against a bar of 3.5% and 18% for predicting no change"}}, "atoms_in_the_cell": {"B": 86, "C": 8, "H": 22}, "density_g_per_cm3": 2.103, "youngs_modulus_gpa": 271.979, "mean_coordination": 5.734, "mean_bond_length_angstrom": 1.767, "formation_energy_ev_per_atom": 0.174, "pressure_gpa": 3.471, "bulk_modulus_gpa": 151.167, "shear_modulus_gpa": 113.312, "failures": [], "structure_from_the_learned_potential": {"cubic_cell_side_angstrom": 9.388, "positions_angstrom": {"B": [[8.292, 2.725, 0.261], [0.319, 3.721, 0.865], [0.741, 0.614, 5.944], [8.751, 7.424, 5.36], [3.973, 0.569, 6.3], [7.042, 0.677, 8.354], [2.924, 5.759, 6.948], [8.729, 4.782, 4.864], [4.283, 6.656, 7.644], [8.045, 4.758, 6.55], [0.844, 1.552, 7.41], [0.548, 4.104, 5.897], [5.505, 4.335, 4.334], [4.174, 5.212, 9.051], [1.155, 5.179, 4.601], [7.159, 2.13, 5.408], [2.655, 2.942, 5.07], [8.644, 9.316, 9.02], [6.239, 8.749, 4.3], [1.954, 0.118, 7.076], [4.427, 6.361, 0.975], [0.059, 8.066, 8.33], [5.434, 9.02, 5.899], [6.861, 8.972, 7.052], [3.198, 7.702, 3.016], [3.123, 4.789, 2.726], [7.974, 8.7, 4.317], [8.954, 4.321, 9.033], [8.678, 7.403, 0.325], [3.112, 3.8, 0.117], [7.015, 7.108, 4.273], [2.681, 6.03, 5.279], [3.032, 0.836, 8.199], [7.152, 7.924, 0.924], [5.508, 7.446, 6.756], [1.059, 4.805, 7.574], [6.486, 2.779, 0.603], [4.046, 5.185, 4.121], [3.407, 3.411, 6.844], [8.958, 1.146, 0.798], [7.335, 2.495, 8.157], [2.537, 7.877, 4.575], [5.869, 4.633, 6.19], [5.543, 7.557, 0.65], [3.365, 1.293, 4.758], [6.956, 7.2, 7.499], [4.005, 6.912, 4.323], [2.228, 6.286, 2.136], [8.513, 3.241, 5.477], [2.822, 2.612, 8.302], [4.278, 1.916, 7.513], [2.689, 6.992, 8.179], [8.373, 7.972, 7.019], [8.819, 1.527, 8.433], [4.514, 4.882, 7.271], [1.49, 3.818, 8.925], [1.586, 8.121, 7.864], [6.038, 8.909, 1.628], [4.766, 9.321, 0.652], [8.627, 9.134, 5.83], [4.373, 3.534, 8.366], [3.555, 3.615, 1.697], [6.472, 6.207, 5.858], [2.73, 6.475, 0.487], [5.77, 3.084, 5.537], [0.643, 6.13, 3.175], [3.975, 6.229, 2.675], [7.478, 0.187, 0.769], [3.869, 7.722, 9.249], [8.478, 6.666, 8.141], [7.082, 3.319, 6.647], [4.245, 2.343, 5.788], [1.492, 7.653, 3.142], [1.641, 1.426, 4.618], [2.386, 9.365, 5.392], [5.404, 7.443, 5.036], [7.477, 1.712, 1.529], [1.63, 3.202, 7.152], [1.158, 6.897, 4.652], [0.794, 2.402, 5.827], [7.056, 0.456, 5.367], [6.094, 1.056, 0.493], [1.479, 4.634, 2.968], [2.344, 5.307, 8.671], [7.045, 6.674, 9.216], [5.717, 2.091, 8.557]], "C": [[0.746, 3.442, 2.304], [2.564, 4.363, 4.261], [3.389, 9.326, 0.081], [6.414, 4.2, 2.995], [4.579, 2.659, 2.237], [5.699, 3.606, 1.767], [7.987, 6.053, 5.283], [8.915, 5.214, 7.792]], "H": [[4.628, 2.574, 3.31], [0.635, 7.321, 5.691], [3.939, 0.932, 3.799], [7.422, 1.797, 2.704], [6.784, 5.18, 2.71], [0.062, 7.097, 1.143], [1.411, 2.584, 2.264], [2.535, 9.285, 0.765], [5.837, 9.058, 3.046], [0.898, 8.546, 2.655], [4.554, 1.666, 1.819], [6.858, 5.552, 0.161], [7.29, 3.609, 3.228], [1.166, 1.322, 3.55], [0.543, 0.98, 1.443], [6.996, 6.702, 3.167], [9.236, 4.985, 0.767], [8.94, 6.112, 2.741], [9.291, 3.13, 2.915], [3.591, 8.669, 2.467], [8.5, 9.065, 3.329], [5.278, 4.499, 1.266]]}}, "structure_relaxed_by_dft": {"cubic_cell_side_angstrom": 9.388, "positions_angstrom": {"B": [[8.319, 2.716, 0.261], [0.314, 3.703, 0.885], [0.76, 0.604, 5.925], [8.714, 7.422, 5.339], [3.918, 0.539, 6.31], [7.013, 0.725, 8.316], [2.876, 5.792, 6.892], [8.72, 4.754, 4.844], [4.226, 6.646, 7.597], [8.067, 4.725, 6.549], [0.908, 1.551, 7.419], [0.526, 4.117, 5.938], [5.552, 4.423, 4.388], [4.175, 5.126, 9.107], [1.127, 5.181, 4.594], [7.159, 2.166, 5.317], [2.64, 2.941, 5.109], [8.584, 9.328, 8.95], [6.243, 8.772, 4.323], [1.999, 0.07, 7.039], [4.444, 6.342, 0.984], [0.047, 8.075, 8.342], [5.412, 9.014, 5.903], [6.863, 8.999, 7.046], [3.19, 7.706, 2.972], [3.13, 4.736, 2.751], [7.964, 8.726, 4.324], [9.038, 4.328, 9.033], [8.573, 7.588, 0.34], [3.064, 3.709, 0.186], [7.027, 7.143, 4.239], [2.657, 6.057, 5.246], [3.04, 0.792, 8.161], [7.076, 7.843, 1.072], [5.495, 7.38, 6.72], [1.131, 4.836, 7.529], [6.506, 2.781, 0.669], [4.029, 5.198, 4.156], [3.443, 3.407, 6.872], [8.987, 1.169, 0.785], [7.323, 2.504, 8.186], [2.499, 7.89, 4.514], [5.812, 4.594, 6.166], [5.504, 7.609, 0.611], [3.368, 1.303, 4.758], [6.925, 7.232, 7.518], [3.985, 6.929, 4.295], [2.212, 6.232, 2.132], [8.516, 3.215, 5.509], [2.775, 2.584, 8.291], [4.244, 1.932, 7.538], [2.652, 6.95, 8.175], [8.337, 7.961, 7.022], [8.872, 1.54, 8.435], [4.495, 4.856, 7.307], [1.459, 3.828, 8.902], [1.589, 8.126, 7.89], [6.001, 8.953, 1.644], [4.831, 9.263, 0.508], [8.638, 9.133, 5.833], [4.347, 3.526, 8.425], [3.532, 3.526, 1.744], [6.412, 6.139, 5.673], [2.724, 6.42, 0.491], [5.766, 3.006, 5.512], [0.641, 6.094, 3.125], [3.954, 6.21, 2.662], [7.532, 0.134, 0.824], [3.795, 7.701, 9.237], [8.445, 6.686, 8.15], [7.06, 3.324, 6.684], [4.245, 2.315, 5.823], [1.486, 7.642, 3.087], [1.627, 1.415, 4.606], [2.355, 9.37, 5.327], [5.386, 7.456, 4.989], [7.537, 1.727, 1.56], [1.666, 3.213, 7.115], [1.141, 6.887, 4.602], [0.816, 2.397, 5.847], [7.054, 0.473, 5.392], [6.133, 1.053, 0.602], [1.47, 4.584, 2.98], [2.39, 5.267, 8.707], [6.987, 6.694, 9.247], [5.708, 2.033, 8.641]], "C": [[0.765, 3.379, 2.312], [2.55, 4.361, 4.288], [3.396, 9.297, 0.053], [6.454, 4.279, 3.008], [4.637, 2.634, 2.309], [5.739, 3.621, 1.809], [7.981, 6.024, 5.263], [8.924, 5.228, 7.794]], "H": [[4.742, 2.568, 3.381], [0.603, 7.414, 5.594], [3.957, 0.949, 3.8], [7.481, 1.812, 2.742], [6.765, 5.26, 2.653], [9.304, 7.464, 1.262], [1.472, 2.551, 2.219], [2.647, 0.054, 0.84], [5.862, 9.137, 3.036], [0.861, 8.523, 2.614], [4.679, 1.625, 1.913], [6.904, 5.556, 0.211], [7.365, 3.728, 3.227], [1.157, 1.327, 3.533], [0.591, 0.928, 1.38], [7.06, 6.773, 3.106], [9.213, 4.957, 0.783], [8.936, 6.061, 2.679], [9.32, 3.001, 2.907], [3.631, 8.645, 2.409], [8.491, 9.12, 3.34], [5.275, 4.467, 1.286]]}}, "run_times": ["melt and quenches on learned NEPs in LAMMPS, and an anneal on PET-MAD-S 1.6, 6 runs (114 to 116 atoms): 5,991 to 7,577 s each on 4 vCPUs (AMD EPYC).", "r²SCAN+rVV10 relaxation in VASP, 6 runs (114 to 116 atoms): 409 to 825 s each on 16 vCPUs (AMD EPYC, Intel Xeon).", "r²SCAN response to a field in VASP, 3 runs (116 atoms): 445 to 859 s each on 16 vCPUs (AMD EPYC, Intel Xeon).", "r²SCAN+rVV10 force constants in VASP, with no result: 448 s on 16 vCPUs (AMD EPYC).", "r²SCAN+rVV10 elastic constants in VASP, with no result: 442 s on 16 vCPUs (AMD EPYC).", "HSE06 levels in VASP, 4 runs (114 to 116 atoms): 45 to 62 s each on 16 vCPUs (AMD EPYC, Intel Xeon).", "r²SCAN optical spectrum in VASP, 4 runs (114 to 116 atoms): 159 to 215 s each on 16 vCPUs (AMD EPYC, Intel Xeon).", "r²SCAN+rVV10 force constants in VASP, 2 runs (116 atoms): 439 to 626 s each on 16 vCPUs (AMD EPYC, Intel Xeon).", "r²SCAN+rVV10 elastic constants in VASP, 5 runs (114 to 116 atoms): 762 to 1,670 s each on 16 vCPUs (AMD EPYC, Intel Xeon).", "r²SCAN response to a field in VASP, with no result: 1,962 s on 16 vCPUs (AMD EPYC)."]}